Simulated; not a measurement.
{"formula": "CsZnTiCl6", "space_group": "C2", "property": "band gap", "method": {"name": "HSE06, without phonons or spin–orbit coupling", "program": "dft", "known_error": "In our tests on 44 magnetic insulators of 3d metals, HSE06 missed the measured gap, mostly an edge of absorption, by 0.7 eV on average, and was usually too wide."}, "notes": ["Whether the gap is direct is judged in the zone of the magnetic cell, which is twice as large as the crystal's primitive cell and folds its bands.", "Excitations within a partly filled d shell can absorb light far below this gap.", "The remaining notes are on the crystal's structure and ground state.", "The crystal's structure is within 0.1 Å of space group P312.", "r²SCAN+U+rVV10 can choose the wrong magnetic order, or give one to a crystal that really has none.", "A U can give moments to a compound with one d electron that really has none, as it does the metal SrVO₃, and VO₂, whose ions really pair.", "With a U, an order of the d orbitals can distort a crystal far more than it really does."], "caution": "The crystal's structure or ground state is in some doubt; see the notes after the results.", "structure": {"cell": {"a": 6.36, "b": 10.983, "c": 7.75, "beta": 90.34}, "sites": [["Cs", "2a", 0, 0, 0], ["Zn", "2b", 0, 0.3297, 0.5], ["Ti", "2b", 0, 0.6667, 0.5], ["Cl", "4c", 0.1307, 0.5001, 0.6783], ["Cl", "4c", 0.1827, 0.8141, 0.6791], ["Cl", "4c", 0.1877, 0.1858, 0.6823]], "relaxed_in": "r²SCAN+U+rVV10 (U = 1.4 eV on Ti)", "starting_structure": "a calculated one from the Alexandria database"}, "values": {"band_gap_eV": 2.84, "gap_type": "direct", "least_direct_gap_eV": 2.84, "sizes_of_the_largest_moments_within_atomic_spheres_μB": {"Ti": 0.83}}, "ground_state": {"method": "r²SCAN+U+rVV10", "program": "dft", "energy_above_hull_meV_per_atom": 50, "band_gap_eV": 1.86, "magnetic_order": "antiferromagnetic", "kind_of_order_is_decided_in_this_method": false}, "notes_on_the_results": {"notes": ["The remaining notes are on the crystal's structure and ground state.", "The crystal's relaxation began in space group P312 with 9 atoms in the primitive cell, and didn't keep that symmetry.", "The magnetic order is undecided, since the lowest states are too close to rank with confidence.", "The gap depends on the order: in r²SCAN+U+rVV10 and on the same k-points, another state, with a net moment of 1.0 μB per formula unit, has a gap that is 0.12 eV narrower."]}, "run_times": {"this_property": ["HSE06 single point with band energies (18 atoms, 12 k-points, bands at 4 k-points, spin-polarised): 1.7 min on 16 vCPUs (Intel Xeon)."]}}